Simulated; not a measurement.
{"formula": "Sc6BSe5", "space_group": "C2/m", "property": "relaxed structure and formation energy", "method": {"name": "r²SCAN", "program": "dft", "known_error": "On compounds other than oxides and halides in our tests, it missed measured formation enthalpies by 0.06 eV per atom and volumes by 1.6% on average. Its competing phases and elements may have used any of our builds. Put on one zero, their energies agreed within 0.13 meV per atom in nine of ten, but about one magnetic run in fifty ended in another state."}, "notes": ["A learned potential took the relaxation's first steps, and DFT finished it. No distortion of lower symmetry was looked for, except any that an order of spins or orbitals brings, so the crystal may be unstable against one.", "The hull is built from a list of measured and predicted phases of these elements, in the same method. Most of those were relaxed by a learned potential and then loosely by DFT, which in a few left the potential's cell as it was.", "In our tests the cohesive energies of 22 transition metals missed by 0.4 eV per atom on average, and a compound carries its elements' errors in proportion.", "The states at the Fermi level are averaged over about 0.1 eV.", "A label such as Sc1 counts that element's sites, in the structure's order.", "Our list of phases has no other structure of this formula, so none was compared."], "values": {"formation_energy_eV_per_atom": -1.696, "energy_above_hull_meV_per_atom": 0, "cohesive_energy_eV_per_atom": 5.28, "band_gap_eV": 0.0, "states_at_fermi_level_per_eV_per_atom": 0.49, "unenhanced_sommerfeld_coefficient_mJ_per_K2_per_mol_of_atoms": 1.16, "density_g_per_cm3": 4.76, "volume_Å3_per_atom": 19.64, "magnetic_order": "none", "dimensions_of_bonding": 3, "is_polar": false, "nearest_neighbours_Å": {"Sc–B": 2.4, "Sc–Se": 2.7}, "neighbours": {"Sc1": "1 B at 2.41 Å, 5 Se (2 at 2.73, 2 at 2.75 and 1 at 2.99 Å) and 4 Sc (2 at 3.38 and 2 at 3.42 Å) [ScBSe₅ octahedron, angles 83 to 97°]", "Sc2": "1 B at 2.40 Å, 5 Se at 2.70 to 2.94 Å and 4 Sc (2 at 3.38, 1 at 3.41 and 1 at 3.42 Å) [ScBSe₅ octahedron, angles 83 to 98°]", "B": "6 Sc (4 at 2.40 and 2 at 2.41 Å)", "Se1": "6 Sc (4 at 2.70 and 2 at 2.99 Å)", "Se2": "6 Sc at 2.73 Å", "Se3": "6 Sc (2 at 2.71, 2 at 2.75 and 2 at 2.94 Å)"}, "lowest_mixture_of_other_formulas": [{"formula": "Sc5BSe4", "space_group": "I4/m", "share_of_atoms": 0.833, "formation_energy_eV_per_atom": -1.63, "structure_is_from": "Alexandria"}, {"formula": "ScSe", "space_group": "P6_3/mmc", "share_of_atoms": 0.167, "formation_energy_eV_per_atom": -1.836, "structure_is_by_analogy": true}], "energy_above_that_mixture_meV_per_atom": -32}, "structure": {"cell": {"a": 6.621, "b": 11.439, "c": 6.603, "beta": 109.48}, "sites": [["Sc", "4i", 0.2186, 0, 0.7725], ["Sc", "8j", 0.2223, 0.1478, 0.2246], ["B", "2a", 0, 0, 0], ["Se", "2d", 0, 0.5, 0.5], ["Se", "4g", 0, 0.3343, 0], ["Se", "4h", 0, 0.1736, 0.5]], "relaxed_in": "r²SCAN", "before_relaxation": {"source": "a guess, made by putting other elements into another crystal's structure, and relaxing or resizing it with learned potentials", "space_group": "C2/m", "cell": {"a": 6.643, "b": 11.472, "c": 6.611, "beta": 109.37}, "sites": [["Sc", "4i", 0.2183, 0, 0.7723], ["Sc", "8j", 0.2211, 0.147, 0.2229], ["B", "2a", 0, 0, 0], ["Se", "2d", 0, 0.5, 0.5], ["Se", "4g", 0, 0.3341, 0], ["Se", "4h", 0, 0.1745, 0.5]]}}, "notes_on_the_results": {"notes": ["Through its 5 Se, each Sc shares edges with 8 Sc, and corners with 9 Sc (Sc–Se–Sc 77 to 180°). That count leaves out B.", "The formation energy is relative to hcp Sc (ferromagnetic in r²SCAN, unlike the real metal; the moments lower that metal by about 40 meV per Sc atom), α-rhombohedral B and trigonal Se.", "The ScSe in the mixture lies 33 meV per atom below a measured form, which is in space group Fm-3m (COD 1537916).", "The relaxed crystal is itself among the listed phases, one built by analogy with a form of Y₆BSe₅.", "No lower state came from starting with parallel or opposed spins. The first, coarse run had moments, which died in the relaxation."]}, "run_times": {"relaxation_and_ground_state": ["The learned potential PET-MAD, first guess at the structure, which DFT may not use (12 atoms): 13 s on 4 vCPUs (AMD EPYC).", "r²SCAN single point, 3 runs (12 atoms): from 15 s (160 k-points, light settings) to 19 s (36 k-points, spin-polarised) on 4 vCPUs (AMD EPYC), summing to 50 s.", "r²SCAN single point, 9 runs: from 9 s (12 atoms, 135 k-points, spin-polarised, light settings) to 20 s (24 atoms, 80 k-points, spin-polarised, light settings) on 16 vCPUs (AMD EPYC), summing to 2.0 min.", "r²SCAN relaxation, 2 runs (12 atoms, 192 k-points, spin-polarised, 5 steps): 25 to 30 s each on 16 vCPUs (AMD EPYC).", "r²SCAN single point with band energies (12 atoms, 192 k-points, bands at 282 k-points): 20 s on 16 vCPUs (AMD EPYC).", "Together these used 56 vCPU-minutes."]}}